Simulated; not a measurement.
{"formula": "NbOCl3", "space_group": "P4_2/mnm", "property": "refractive index and optical absorption", "method": {"name": "r²SCAN+rVV10 by independent particles, moved to HSE06's gap, without excitons, local fields, phonons or spin–orbit coupling", "program": "dft", "known_error": "In our tests on 54 crystals with direct gaps over 1.2 eV, it missed the refractive index measured below the gap by 3% on average, while Abbe numbers were about a quarter too high, and absorption near the edge was often only half the measured."}, "notes": ["Local fields would lower the index and the absorption most for light polarised perpendicular to its chains.", "The onsets share the error of HSE06's gap. In our tests on 25 oxides of early transition metals to which it gave 2 to 4 eV, HSE06 missed the measured gap, mostly an edge of absorption, by 0.4 eV on average, and was usually too wide.", "The remaining notes are on the crystal's structure and ground state.", "A measured crystal that otherwise matches it is reported with a distortion to a lower symmetry, which the calculated one lacks.", "The gap of a halide in r²SCAN+rVV10 is typically 25 to 35% too narrow, by our tests."], "caution": "The crystal's structure or ground state is in some doubt; see the notes after the results.", "structure": {"cell": {"a": 10.909, "c": 3.789}, "sites": [["Nb", "4f", 0.1273, 0.1273, 0], ["O", "4g", 0.3879, 0.6121, 0], ["Cl", "4g", 0.1069, 0.8931, 0], ["Cl", "8i", 0.108, 0.3352, 0]], "relaxed_in": "r²SCAN+rVV10", "starting_structure": "a calculated one from the Materials Project"}, "values": {"refractive_index_at_long_wavelengths": 2.14, "electronic_permittivity": 4.59, "refractive_index_at_589_nm": 2.26, "refractive_index_at_589_nm_by_polarisation": {"across c": 2.24, "along c": 2.28}, "birefringence_at_long_wavelengths": 0.029, "birefringence_at_589_nm": 0.042, "abbe_number": 13, "onset_of_direct_absorption_at_1_per_μm_eV": 3.72, "onset_above_band_gap_eV": 0.19, "onset_of_direct_absorption_at_10_per_μm_eV": 3.99, "direct_absorption_at_589_nm_per_μm": 0, "efficiency_of_an_ideal_solar_cell_0.5_μm_thick_by_direct_absorption_percent": 0.5}, "ground_state": {"method": "r²SCAN+rVV10", "program": "dft", "energy_above_hull_meV_per_atom": 5, "magnetic_order": "none"}, "notes_on_the_results": {"notes": ["Every transition is moved up by 0.84 eV, which makes the least direct gap 3.65 eV, as in HSE06. The band gap in HSE06 is 3.54 eV, and without phonons nothing is absorbed between the two.", "The transition across r²SCAN+rVV10's least direct gap, at Γ, is forbidden or nearly so: its Kane energy 2|p|²/m is under 0.01 eV. The first transition at that point whose mean Kane energy is 1 eV or more lies 0.20 eV higher.", "Some polarisation reaches 1 per μm at 3.71 eV, and at 3.83 eV all of them do, a spread of 0.12 eV. By axis, it is first reached at 3.71 eV across c and 3.83 eV along c.", "Up to 11 eV, the mean ε₂, smoothed, has peaks of 9.3 at 4.5 eV, 3.8 at 7.2 eV, 2.8 at 8.6 eV and 2.4 at 9.5 eV.", "The remaining notes are on the crystal's structure and ground state.", "The crystal lies 5 meV per atom above another structure of this formula, a measured one (COD 1535257) in space group P-42_1m."]}, "run_times": {"this_property": ["HSE06 single point with band energies (20 atoms, 32 k-points, bands at 2 k-points): 41 s on 16 vCPUs (Intel Xeon).", "r²SCAN+rVV10 single point with independent-particle optics, 2 runs (20 atoms, 40 k-points): 34 s (1 k-point for the optics, 59 empty bands) and 5.8 min (104 empty bands) on 4 vCPUs (AMD EPYC).", "Together these used 36 vCPU-minutes."]}}